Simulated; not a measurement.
{"material": "Zn0.67Mg0.33O with Sn on 4.17% of the cation sites and compensating vacancies on 4.17% of the cation sites, stress-free", "series": ["Zn0.67Mg0.33O with 2 X on cation sites and 2 cation vacancies, in a cell of 48 formula units, stress-free: the element X changes", "Zn0.67Mg0.33O with n Sn on cation sites and n cation vacancies, in a cell of 48 formula units, stress-free: the number n changes"], "method": "Plane-wave PAW DFT in our DFT code, with static nuclei, in a neutral periodic cell of 48 formula units, Zn28Mg16Sn2O48. Structures were searched with the learned potential PET-MAD, which also proposed the steps, and relaxed on r²SCAN+rVV10's forces at the k-point (¼, ¼, ¼). Values in r²SCAN, PBEsol and LDA are each relaxed again in that functional, on its own lattice, and HSE06's are single points on the r²SCAN+rVV10 structures. Energies, gaps and charges are taken on four k-points that include Γ, after a search for lower electronic states, which also tries spin in the main method, and in the others if the gap is narrow. A gap is between the last filled and the first empty level there, a defect's included. The smooth cutoff is centred at 570 eV, or 510 eV in HSE06. The cell's size and c/a are free, and it keeps its hexagonal or cubic shape. The cations are in one fixed quasi-random arrangement. Coordinations are Hoppe's effective ones, with their weighted bond lengths. PET-MAD tried each compensating vacancy or guest anion on each site in turn, separately in each stress-free phase. The layered structure is the wurtzite's own cell, relaxed with each column's mean buckling held at zero, so it needn't be a minimum. Rock salt and zinc blende have a quasi-random arrangement of their own. Two cells' levels are lined up by the mean electrostatic potential at their O atoms. There is no vibrational, surface or interface energy.", "known_errors": ["The checks against measurements give mean differences, for r²SCAN+rVV10 unless another method is named. Our marks were set beforehand. A value's is in brackets, and changes between compositions or stresses have to be within 50% of their size, with 80% going the right way.", "The lattice constant a, against AlScN and GaScN films: 0.8% off on 13 values (mark 1%); the changes are 31% off; 9 of 9 go the right way. This met our marks.", "The ratio c/a, against AlScN, AlBN, GaScN and ZnMgO films: 0.9% off on 20 values (mark 1.5%); the changes are 33% off; 12 of 12 go the right way. This met our marks.", "The HSE06 gap, against AlScN, AlBN, AlYN and ZnMgO films: 12% off on 13 values (mark 10%); the changes are 39% off; 7 of 8 go the right way. This missed our marks.", "The dopant's share past which rock salt is lower than wurtzite, against where it first appears in films: 33% off on 4 values (mark 25%). This missed our marks. It's 49% against 35 to 40% in AlScN, 37% against 58% in ZnMgO, and 19% against 30% in AlCrN.", "Other dopants weren't checked, nor the effects of vacancies or strain.", "VASP's r²SCAN+rVV10 differs by 1% on 7 energies (of 339 meV per formula unit on average).", "In undoped crystals, on 33 energies (of 350 meV per formula unit on average), the differences from the RPA are 3% for r²SCAN+rVV10, 5% for r²SCAN, 9% for PBEsol, 6% for LDA and 4% for HSE06.", "A doped cell's stress-free phases are searched twice, the second time harder. So a lower form may remain.", "Another quasi-random arrangement of the dopants changed 36 energies between phases by 5% on average, and 27 meV per formula unit at most."], "energy_over_the_wurtzite_phase_meV_per_formula_unit": {"layered hexagonal (held flat)": {"r²SCAN+rVV10": 8.3, "r²SCAN": 16.8, "PBEsol": 19.7, "LDA": 15.4, "HSE06": 25.1, "methods_agree_on_the_sign": "yes"}, "rock salt": {"r²SCAN+rVV10": -46.2, "r²SCAN": -1.2, "PBEsol": 8.9, "LDA": -14.4, "HSE06": 43.7, "methods_agree_on_the_sign": "no"}, "zinc blende": {"r²SCAN+rVV10": 65.3, "r²SCAN": 62.1, "PBEsol": 57.6, "LDA": 61.3, "HSE06": 61.9, "methods_agree_on_the_sign": "yes"}}, "lowest_of_these": {"r²SCAN+rVV10": "rock salt", "r²SCAN": "rock salt or wurtzite (within 2 meV)", "PBEsol": "wurtzite", "LDA": "rock salt", "HSE06": "wurtzite"}, "changes": {"from": "ZnO with Mg on 33.3% of the cation sites, stress-free", "the layered hexagonal (held flat) phase's energy over the wurtzite phase's, in meV per formula unit": {"r²SCAN+rVV10": -33.9, "r²SCAN": -36.9, "PBEsol": -35.6, "LDA": -34.5, "HSE06": -42.3, "methods_agree_on_the_sign": "yes"}, "the rock salt phase's energy over the wurtzite phase's, in meV per formula unit": {"r²SCAN+rVV10": -61.7, "r²SCAN": -66.2, "PBEsol": -64.0, "LDA": -65.2, "HSE06": -72.9, "methods_agree_on_the_sign": "yes"}, "the zinc blende phase's energy over the wurtzite phase's, in meV per formula unit": {"r²SCAN+rVV10": 36.9, "r²SCAN": 33.3, "PBEsol": 33.0, "LDA": 37.5, "HSE06": 28.3, "methods_agree_on_the_sign": "yes"}, "the wurtzite phase's gap, in eV": {"r²SCAN+rVV10": -0.22, "r²SCAN": -0.32, "PBEsol": -0.29, "LDA": -0.24, "HSE06": -0.34, "methods_agree_on_the_sign": "yes"}, "the wurtzite phase's last filled and first empty levels, in eV": {"HSE06": [0.25, -0.08]}}, "phases": {"wurtzite": {"search": "PET-MAD relaxed 171 starts, of which 164 kept this phase, and r²SCAN+rVV10 refined 4.", "r²SCAN+rVV10": {"a_A": 3.292, "c_A": 4.975, "c_over_a": 1.511, "mean_u": 0.4102, "least_and_most_buckling_of_a_column_A": [-0.08, 0.52], "volume_per_cation_site_A3": 23.35, "by_element": {"Zn": {"coordination": 4.0, "bond_A": 1.969, "bader_charge_e": 1.28}, "Mg": {"coordination": 4.0, "bond_A": 1.973, "bader_charge_e": 1.74}, "Sn": {"coordination": 4.8, "bond_A": 2.027, "bader_charge_e": 2.44}, "O": {"coordination": 3.9, "bond_A": 1.974, "bader_charge_e": -1.43}}}, "r²SCAN": {"a_A": 3.291, "c_A": 5.041}, "PBEsol": {"a_A": 3.291, "c_A": 5.044}, "LDA": {"a_A": 3.256, "c_A": 4.956}, "gap_eV": {"r²SCAN+rVV10": 1.81, "r²SCAN": 1.75, "PBEsol": 1.19, "LDA": 1.35, "HSE06": 3.0}, "lowest_sites_found": [{"what": "cation vacancy", "bonded_sites": ["O", "O", "O", "O"], "nearest_dopant_A": 3.1, "nearest_vacancy_A": 3.1}, {"what": "cation vacancy", "bonded_sites": ["O", "O", "O", "O"], "nearest_dopant_A": 3.3, "nearest_vacancy_A": 3.1}]}, "layered hexagonal (held flat)": {"r²SCAN+rVV10": {"a_A": 3.449, "c_A": 4.359, "c_over_a": 1.264, "mean_u": 0.5, "least_and_most_buckling_of_a_column_A": [0.0, 0.0], "volume_per_cation_site_A3": 22.45, "by_element": {"Zn": {"coordination": 4.5, "bond_A": 2.031, "bader_charge_e": 1.3}, "Mg": {"coordination": 4.6, "bond_A": 2.023, "bader_charge_e": 1.74}, "Sn": {"coordination": 4.8, "bond_A": 2.012, "bader_charge_e": 2.45}, "O": {"coordination": 4.4, "bond_A": 2.028, "bader_charge_e": -1.44}}}, "r²SCAN": {"a_A": 3.457, "c_A": 4.373}, "PBEsol": {"a_A": 3.456, "c_A": 4.384}, "LDA": {"a_A": 3.416, "c_A": 4.325}, "gap_eV": {"r²SCAN+rVV10": 1.81, "r²SCAN": 1.85, "PBEsol": 1.29, "LDA": 1.38, "HSE06": 3.04}, "last_filled_and_first_empty_levels'_shifts_from_the_wurtzite_phase_eV": {"HSE06": [0.06, 0.1]}}, "rock salt": {"search": "PET-MAD relaxed 171 starts, of which 171 kept this phase, and r²SCAN+rVV10 refined 18.", "r²SCAN+rVV10": {"a_A": 4.249, "volume_per_cation_site_A3": 19.18, "by_element": {"Zn": {"coordination": 5.8, "bond_A": 2.124, "bader_charge_e": 1.32}, "Mg": {"coordination": 5.9, "bond_A": 2.1, "bader_charge_e": 1.75}, "Sn": {"coordination": 5.9, "bond_A": 2.059, "bader_charge_e": 2.51}, "O": {"coordination": 5.7, "bond_A": 2.114, "bader_charge_e": -1.46}}}, "r²SCAN": {"a_A": 4.261}, "PBEsol": {"a_A": 4.263}, "LDA": {"a_A": 4.211}, "gap_eV": {"r²SCAN+rVV10": 2.32, "r²SCAN": 2.32, "PBEsol": 1.6, "LDA": 1.82, "HSE06": 3.5}, "last_filled_and_first_empty_levels'_shifts_from_the_wurtzite_phase_eV": {"HSE06": [0.12, 0.63]}, "lowest_sites_found": [{"what": "cation vacancy", "bonded_sites": ["O", "O", "O", "O", "O", "O"], "nearest_dopant_A": 4.2, "nearest_vacancy_A": 7.4}, {"what": "cation vacancy", "bonded_sites": ["O", "O", "O", "O", "O", "O"], "nearest_dopant_A": 4.2, "nearest_vacancy_A": 7.4}]}, "zinc blende": {"search": "PET-MAD relaxed 171 starts, of which 171 kept this phase, and r²SCAN+rVV10 refined 18.", "r²SCAN+rVV10": {"a_A": 4.568, "volume_per_cation_site_A3": 23.83, "by_element": {"Zn": {"coordination": 3.9, "bond_A": 1.964, "bader_charge_e": 1.27}, "Mg": {"coordination": 3.9, "bond_A": 1.956, "bader_charge_e": 1.73}, "Sn": {"coordination": 3.9, "bond_A": 1.969, "bader_charge_e": 2.36}, "O": {"coordination": 3.8, "bond_A": 1.964, "bader_charge_e": -1.42}}}, "r²SCAN": {"a_A": 4.581}, "PBEsol": {"a_A": 4.582}, "LDA": {"a_A": 4.524}, "gap_eV": {"r²SCAN+rVV10": 1.36, "r²SCAN": 1.39, "PBEsol": 0.86, "LDA": 0.95, "HSE06": 2.52}, "last_filled_and_first_empty_levels'_shifts_from_the_wurtzite_phase_eV": {"HSE06": [0.22, -0.26]}, "lowest_sites_found": [{"what": "cation vacancy", "bonded_sites": ["O", "O", "O", "O"], "nearest_dopant_A": 3.2, "nearest_vacancy_A": 4.6}, {"what": "cation vacancy", "bonded_sites": ["O", "O", "O", "O"], "nearest_dopant_A": 3.2, "nearest_vacancy_A": 4.6}]}}, "r²SCAN+rVV10_structure_of_the_wurtzite_phase": {"cell_A": [[9.877, 0.0, 0.0], [0.0, 11.405, 0.0], [0.0, 0.0, 9.951]], "fractional_positions": {"Zn": "0.9993 0.9999 0.0033; 0.1727 0.2465 0.0013; 0.0019 0.1649 0.2493; 0.0011 0.9951 0.4989; 0.1637 0.2538 0.5019; 0.0062 0.1645 0.7587; 0.1790 0.4152 0.7516; 0.1683 0.9175 0.2566; 0.1678 0.9219 0.7485; 0.3334 0.1679 0.2601; 0.5015 0.4175 0.2529; 0.4986 0.2505 0.5043; 0.3382 0.5024 0.0078; 0.4957 0.7506 0.0031; 0.5016 0.9184 0.2517; 0.4965 0.7497 0.5007; 0.4977 0.9151 0.7542; 0.8317 0.2538 0.0084; 0.6659 0.1675 0.2515; 0.6636 0.9958 0.5067; 0.8320 0.2335 0.4969; 0.6633 0.1662 0.7586; 0.6696 0.4967 0.0095; 0.8294 0.9196 0.2572; 0.6537 0.5079 0.4942; 0.8373 0.7449 0.5155; 0.6630 0.6736 0.7563; 0.8360 0.9181 0.7477", "Mg": "0.1681 0.4130 0.2505; 0.0015 0.4974 0.9651; 0.1634 0.7508 0.9516; 0.1538 0.7444 0.5224; 0.3320 0.0007 0.0042; 0.4988 0.2512 0.0045; 0.3324 0.9965 0.5023; 0.3357 0.1670 0.7491; 0.4998 0.4182 0.7564; 0.3344 0.6710 0.2572; 0.3253 0.4978 0.4982; 0.3359 0.6638 0.7472; 0.6680 0.0007 0.9993; 0.8414 0.4177 0.2853; 0.8320 0.7522 0.9746; 0.6641 0.6691 0.2477", "Sn": "0.0007 0.6701 0.2173; 0.8442 0.4229 0.7097", "O": "0.9990 0.9970 0.2035; 0.1680 0.2462 0.1994; 0.0009 0.1620 0.4490; 0.1736 0.4091 0.4422; 0.9998 0.0037 0.6980; 0.1676 0.2489 0.7033; 0.9979 0.1696 0.9564; 0.1761 0.4137 0.9584; 0.9964 0.4944 0.1945; 0.1757 0.7543 0.1874; 0.9960 0.6883 0.4174; 0.1676 0.9107 0.4552; 0.0109 0.5014 0.7521; 0.1748 0.7554 0.7214; 0.9992 0.6661 0.0038; 0.1659 0.9227 0.9500; 0.3335 0.0016 0.2030; 0.4991 0.2513 0.2016; 0.3338 0.1635 0.4585; 0.4967 0.4164 0.4525; 0.3368 0.0026 0.6991; 0.5026 0.2536 0.7051; 0.3383 0.1649 0.9468; 0.5032 0.4168 0.9533; 0.3350 0.5043 0.2074; 0.4987 0.7513 0.2026; 0.3254 0.6679 0.4562; 0.4989 0.9156 0.4502; 0.3396 0.4991 0.6960; 0.4991 0.7503 0.6992; 0.3358 0.6644 0.9457; 0.4996 0.9174 0.9537; 0.6667 0.0022 0.1972; 0.8345 0.2566 0.2102; 0.6616 0.1623 0.4510; 0.8218 0.4099 0.4921; 0.6648 0.0024 0.7060; 0.8351 0.2463 0.7012; 0.6666 0.1688 0.9566; 0.8251 0.4131 0.9270; 0.6774 0.4984 0.2115; 0.8244 0.7557 0.1866; 0.6667 0.6703 0.4457; 0.8301 0.9150 0.4544; 0.6645 0.5040 0.7000; 0.8264 0.7526 0.7108; 0.6635 0.6632 0.9567; 0.8335 0.9206 0.9480"}}, "run_times": ["one phase's search with PET-MAD, and its r²SCAN+rVV10 relaxations in our DFT code, 6 runs (94 atoms): 431 to 1,220 s each on 8 vCPUs (AMD EPYC, AMD EPYC 9755, Intel Xeon).", "one route's r²SCAN+rVV10 relaxations and elastic bands in our DFT code, with starts and steps from PET-MAD (94 atoms): 663 s on 8 vCPUs (AMD EPYC 9755).", "r²SCAN+rVV10 single points in our DFT code, with a search for lower electronic states and Bader charges (94 atoms): 727 s on 8 vCPUs (AMD EPYC 9755).", "the phases, bands and saddle relaxed again in r²SCAN, in our DFT code, with steps from PET-MAD (94 atoms): 722 s on 8 vCPUs (AMD EPYC 9755).", "r²SCAN single points in our DFT code, with a search for lower electronic states (94 atoms): 176 s on 8 vCPUs (AMD EPYC 9755).", "the phases, bands and saddle relaxed again in PBEsol, in our DFT code, with steps from PET-MAD (94 atoms): 746 s on 8 vCPUs (AMD EPYC 9755).", "PBEsol single points in our DFT code, with a search for lower electronic states (94 atoms): 146 s on 8 vCPUs (AMD EPYC 9755).", "the phases, bands and saddle relaxed again in LDA, in our DFT code, with steps from PET-MAD (94 atoms): 613 s on 8 vCPUs (AMD EPYC 9755).", "LDA single points in our DFT code, with a search for lower electronic states (94 atoms): 139 s on 8 vCPUs (AMD EPYC 9755).", "HSE06 single points in our DFT code, with a search for lower electronic states (94 atoms): 43 s on one H100."]}